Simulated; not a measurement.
{"formula": "Y2Ni15Zn2", "space_group": "R-3m", "property": "magnetocrystalline anisotropy and orbital moments", "method": {"name": "r²SCAN with spin–orbit coupling, in the projected form, by second variation, summed by tetrahedra, without the spins' canting", "program": "dft", "known_error": "On 20 ferromagnetic metals in our tests, given their measured structures and orders, it had the measured easy direction for 16 and the anisotropy constant within a factor of two for 10, but another order can reverse its sign. r²SCAN has no unique form for spins that can tilt. On 60 random magnets with small cells, in the DFT code but with smearing, older PAW data and coarser k-meshes, the spin–orbit part in its multicollinear form, which we trust less, differed from the projected form's by a median of 21%, and had the other sign for 6."}, "notes": ["The anisotropy field is 2K/M, the magnetic hardness is √(K/μ₀M²), and the bound on the energy product is for a coercivity as large as that field.", "The anisotropy is for 0 K, and includes the dipolar energy. We haven't tested the orbital moments against measurements.", "An element's sites are numbered as they come in the structure."], "caution": "The crystal's structure or ground state is in some doubt; see the notes after the results.", "values": {"anisotropy_constant_MJ_per_m3": 0.36, "anisotropy_energy_meV_per_magnetic_atom": 0.036, "easy_axis": "c", "direction_is_clear_of_the_k_point_error": true, "anisotropy_field_T": 3.2, "magnetic_hardness_parameter": 2.36, "bound_on_the_energy_product_kJ_per_m3": 16, "spin_magnetisation_T": 0.29, "orbital_moments_μB": {"spins along c": {"Y": -0.006, "Ni1": 0.034, "Ni2": 0.036, "Ni3": 0.03}, "spins along a": {"Y": -0.004, "Ni1": 0.03, "Ni2": 0.04, "Ni3": 0.029}}}, "structure": {"cell": {"a": 8.253, "c": 12.056}, "sites": [["Y", "6c", 0, 0, 0.3467], ["Ni", "9d", 0.5, 0, 0.5], ["Ni", "18f", 0.297, 0, 0], ["Ni", "18h", 0.1661, 0.8339, 0.1782], ["Zn", "6c", 0, 0, 0.0997]], "relaxed_in": "r²SCAN", "starting_structure": "a calculated one from the Alexandria database"}, "ground_state": {"method": "r²SCAN", "program": "dft", "energy_above_hull_meV_per_atom": 26, "magnetic_order": "ferromagnetic"}, "notes_on_the_results": {"notes": ["Spin–orbit coupling is added to the collinear state by second variation. In r²SCAN the spin moments within atomic spheres are Y −0.07, Ni1 0.45, Ni2 0.50, Ni3 0.45 μB.", "The easy axis is c. Spins at right angles to it, along a, cost 0.0358 meV per magnetic atom more, so K = 0.363 MJ/m³, to within about 0.019 from the k-points and how they are summed.", "In meV per magnetic atom, the energy along a less that along c is made of +0.0387 from spin–orbit coupling in second variation with smearing, −0.0038 from removing the smearing and +0.0009 from the dipolar fields between the atoms (without a sample's shape). Half the change in each element's spin–orbit energy is Y +0.0005, Ni +0.0374, Zn +0.0000. That splits what two elements cause together equally between them, and would add up to the first part if second order were exact.", "Orbital moments are means over a site's atoms, projected on orthogonalised (Löwdin) atomic orbitals, in second variation, and positive where parallel to the atom's spin.", "The dipolar part is summed over the spin density of the run without spin–orbit coupling. It leaves out each atom's field on itself, taking an atom to be all the points that lie nearest to it. With touching spheres as the atoms, it would be +0.0010 meV per magnetic atom, in place of +0.0009.", "In its projected form, r²SCAN sees the spin density only along the direction that is being tested, so a tilt of the spins away from that direction has no exchange field. Symmetry lets the spins cant when they lie along some of these directions. The projected form leaves out the energy of that canting, which can exceed the whole anisotropy, and reverse its sign.", "The finest k-mesh has 4,725 points. The directions' energies are summed on it by tetrahedra, which have no smearing but converge more slowly with the k-mesh. The density, the spin and orbital moments and the elements' shares have a Gaussian smearing of 0.1 eV. The PAW data and the cutoff, of 528 eV, are the defaults of the DFT code.", "The remaining notes are on the crystal's structure and ground state.", "DFT often gives a metal weak moments that the real one lacks, so this one's may not be real."]}, "run_times": {"this_property": ["r²SCAN single point (19 atoms, 175 k-points, spin-polarised): 86 s on 8 vCPUs (Intel Xeon).", "NumPy and SciPy, dipolar sum over the spin density: 12 s on 8 vCPUs (Intel Xeon).", "r²SCAN single point with force-theorem magnetic anisotropy, continued from the converged state, 2 runs (19 atoms, 175 k-points, spin-polarised): 6.9 min (1,400-point k-mesh for the non-self-consistent bands) and 13 min (4,725-point k-mesh for the non-self-consistent bands) on 8 vCPUs (Intel Xeon).", "Together these used 2.9 vCPU-hours."]}}